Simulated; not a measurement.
{"formula": "Pb3Bi(PO4)3", "space_group": "Cc", "property": "the gap in a hybrid whose share of exact exchange follows the crystal's screening", "method": {"name": "a dielectric-dependent hybrid, starting from the crystal as relaxed in r²SCAN", "program": "dft", "run_in": "DD-r²SCANH with spin–orbit coupling", "in_general": "DD-r²SCANH is r²SCAN with a share 1/ε∞ of exact exchange at every range. Elements beyond Ni bring spin–orbit coupling, except beside some lanthanides. Zero-point motion, narrowing wide gaps by up to 1 eV, is omitted. Allowing for both, over 39 solids (Riemelmoser et al., 2026, Nat. Commun. 17, 8323) its mean error was 0.1 eV for gaps under 4.5 eV and 0.4 above. HSE06 rivals it only below 2 eV. The DFT code gives the permittivity and the levels, and our own scripts find the band edges among them.", "caveats": ["This hybrid has no fitted number, but its authors chose r²SCAN as its base by agreement with measured band gaps, and this crystal may have been among those compared.", "The real crystal is cubic, with Pb and Bi mixed on one site. This is an ordered model of it."]}, "notes": ["The DFT code calculated the crystal as relaxed in r²SCAN, with no atom moved, in the dielectric-dependent hybrid DD-r²SCANH, which here is r²SCAN with 26.8% exact exchange at every range."], "structure": {"cell": {"a": 10.427, "b": 14.722, "c": 9.016, "beta": 125.27}, "sites": [["Pb", "4a", 0, 0.0046, 0], ["Pb", "4a", 0.0809, 0.4289, 0.8598], ["Pb", "4a", 0.108, 0.2524, 0.2051], ["Bi", "4a", 0.3319, 0.168, 0.8545], ["P", "4a", 0.2502, 0.3702, 0.6072], ["P", "4a", 0.3135, 0.0618, 0.4823], ["P", "4a", 0.4455, 0.31, 0.2252], ["O", "4a", 0.0451, 0.1255, 0.6933], ["O", "4a", 0.079, 0.3448, 0.4468], ["O", "4a", 0.1569, 0.0768, 0.2985], ["O", "4a", 0.2546, 0.4041, 0.7708], ["O", "4a", 0.2697, 0.3339, 0.0995], ["O", "4a", 0.2885, 0.073, 0.6358], ["O", "4a", 0.305, 0.4453, 0.5376], ["O", "4a", 0.3518, 0.2837, 0.6595], ["O", "4a", 0.3727, 0.0374, -0.0003], ["O", "4a", 0.44, 0.127, 0.5103], ["O", "4a", 0.4686, 0.2116, 0.1837], ["O", "4a", 0.501, 0.3197, 0.4239]], "relaxed_in": "r²SCAN", "starting_structure": "a calculated one from the Materials Project"}, "values": {"band_gap_by_DD-r²SCANH_in_eV": 5.36, "excess_of_the_least_direct_gap_over_the_band_gap_by_DD-r²SCANH_in_eV": 0.06, "electronic_permittivity_by_r²SCAN": 3.73}, "notes_on_the_results": {"notes": ["That share is the inverse of the electronic permittivity, which by perturbation theory in r²SCAN is 3.73, the mean of the principal values 3.71, 3.72 and 3.75.", "Band gap in DD-r²SCANH, with spin–orbit coupling: 5.36 eV, indirect, from the zone-boundary point k = (1, 0, −0.5) to a point near k = (0.04, 0.96, −0.25). At their nearest, the two edges' k-points lie 0.23 Å⁻¹ apart. The least direct gap is 5.42 eV, at a point near k = (0.92, 0, −0.53). Without the coupling the band gap is 6.26 eV. Here k is in the reciprocal axes of the conventional cell."]}, "run_times": {"this_calculation": ["r²SCAN DFPT permittivity and Born charges with their ground state (38 atoms, 3×3×3 k-mesh, further k-points of its own for the field's response): 90 s on 16 vCPUs (AMD EPYC).", "r²SCAN-based global hybrid single point with band energies, 2 runs (38 atoms): 3.8 min (2×2×2 k-mesh, bands at 2 k-points) and 4.4 min (8 k-points, bands at 5 k-points) on 16 vCPUs (AMD EPYC).", "r²SCAN+SOC single point with band energies (38 atoms, 16 k-points, with a search for the band edges over many further k-points): 2.6 min on 16 vCPUs (AMD EPYC).", "r²SCAN-based global hybrid+SOC single point with band energies (38 atoms, 8 k-points, bands at 5 k-points): 77 min on 32 vCPUs (Intel Xeon).", "Together these used 44 vCPU-hours."]}}